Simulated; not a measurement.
{"formula": "BaNiCrS3", "space_group": "Cmcm", "property": "relaxed structure and formation energy", "method": {"name": "r²SCAN", "program": "dft", "known_error": "On magnetic metals in our tests, it missed measured formation enthalpies by 0.08 eV per atom and volumes by 2% on average. Its competing phases and elements may have used any of our builds. Put on one zero, their energies agreed within 0.13 meV per atom in nine of ten, but about one magnetic run in fifty ended in another state."}, "notes": ["A learned potential took the relaxation's first steps, and DFT finished it. No distortion of lower symmetry was looked for, except any that an order of spins or orbitals brings, so the crystal may be unstable against one.", "The hull is built from a list of measured and predicted phases of these elements, in the same method. Most of those were relaxed by a learned potential and then loosely by DFT, which in a few left the potential's cell as it was.", "In our tests the cohesive energies of 22 transition metals missed by 0.4 eV per atom on average, and a compound carries its elements' errors in proportion.", "The states at the Fermi level are averaged over about 0.1 eV.", "A label such as S1 counts that element's sites, in the structure's order.", "Our list of phases has no other structure of this formula, so none was compared.", "Without a U, r²SCAN can turn an insulating sulfide or selenide with moments into a metal, as r²SCAN did GaV₄S₈ in our tests, though most such metals had no gap in HSE06 either.", "r²SCAN can give a metal moments that are too large, or that the real one lacks, and can choose the wrong order."], "structure": {"cell": {"a": 3.816, "b": 13.242, "c": 9.472}, "sites": [["Ba", "4c", 0, 0.2527, 0.25], ["Ni", "4c", 0, 0.5269, 0.25], ["Cr", "4a", 0, 0, 0], ["S", "4c", 0, 0.938, 0.25], ["S", "8f", 0, 0.3814, 0.5525]], "relaxed_in": "r²SCAN", "before_relaxation": {"source": "a calculated one from the Alexandria database", "space_group": "Cmcm", "cell": {"a": 3.778, "b": 13.325, "c": 9.436}, "sites": [["Ba", "4c", 0, 0.2524, 0.25], ["Ni", "4c", 0, 0.5288, 0.25], ["Cr", "4a", 0, 0, 0], ["S", "4c", 0, 0.9394, 0.25], ["S", "8f", 0, 0.3819, 0.5492]]}}, "values": {"formation_energy_eV_per_atom": -1.284, "energy_above_hull_meV_per_atom": 73, "cohesive_energy_eV_per_atom": 4.46, "band_gap_eV": 0.0, "states_at_fermi_level_per_eV_per_atom": 0.38, "unenhanced_sommerfeld_coefficient_mJ_per_K2_per_mol_of_atoms": 0.89, "density_g_per_cm3": 4.78, "volume_Å3_per_atom": 19.95, "magnetic_order": "ferrimagnetic", "kind_of_order_is_decided_in_this_method": true, "net_moment_μB_per_formula_unit": 2.0, "dimensions_of_bonding": 3, "is_polar": false, "nearest_neighbours_Å": {"Ni–S": 2.23, "Cr–S": 2.51, "Ba–S": 3.11}, "neighbours": {"Ba": "8 S (2 at 3.11, 4 at 3.21 and 2 at 3.33 Å)", "Ni": "4 S (2 at 2.23 and 2 at 2.24 Å) [NiS₄ tetrahedron, angles 107 to 117°]", "Cr": "6 S (2 at 2.51 and 4 at 2.52 Å) [CrS₆ octahedron, angles 82 to 98°]", "S1": "2 Ni at 2.24 Å (117° apart), 2 Cr at 2.51 Å and 2 Ba at 3.11 Å", "S2": "1 Ni at 2.23 Å, 2 Cr at 2.52 Å and 3 Ba (2 at 3.21 and 1 at 3.33 Å)"}, "shortest_distances_of_other_pairs_Å": {"Ni–Cr": 3.06, "Ba–Ni": 3.55, "Ba–Ba": 3.82, "Ni–Ni": 3.82, "Cr–Cr": 3.82}, "lowest_mixture_of_other_formulas": [{"formula": "BaCr2S4", "space_group": "Pmmn", "share_of_atoms": 0.583, "formation_energy_eV_per_atom": -1.477, "structure_is_by_analogy": true}, {"formula": "Ni3S2", "space_group": "R32", "share_of_atoms": 0.208, "formation_energy_eV_per_atom": -0.432, "structure_is_from": "the Materials Project"}, {"formula": "BaS", "space_group": "Fm-3m", "share_of_atoms": 0.167, "formation_energy_eV_per_atom": -2.428, "structure_is_from": "the Materials Project"}, {"formula": "Ni", "share_of_atoms": 0.042}], "energy_above_that_mixture_meV_per_atom": 73}, "notes_on_the_results": {"notes": ["Through its 8 S, Ba shares faces with 2 Ba, edges with 4 Ba, 3 Ni and 6 Cr, and corners with 4 Ni and 4 Cr. Through its 4 S, Ni shares edges with 3 Ba and 4 Cr, and corners with 4 Ba and 2 Ni (Ni–S–Ni 117°). Through its 6 S, Cr shares edges with 6 Ba, 4 Ni and 2 Cr, and corners with 4 Ba and 2 Cr (Cr–S–Cr 142°).", "The formation energy is relative to bcc Ba, ferromagnetic fcc Ni, antiferromagnetic bcc Cr and orthorhombic S₈."]}, "run_times": {"relaxation_and_ground_state": ["The learned potential PET-OMat, first guess at the structure, which DFT may not use (12 atoms): 13 s on 4 vCPUs (AMD EPYC).", "r²SCAN single point, 2 runs (12 atoms): 19 s (270 k-points, light settings) and 21 s (40 k-points, spin-polarised) on 4 vCPUs (AMD EPYC).", "r²SCAN single point, 18 runs (spin-polarised): from 13 s (12 atoms, 240 k-points, light settings) to 71 s (24 atoms, 210 k-points) on 16 vCPUs (AMD EPYC), summing to 8.5 min.", "r²SCAN relaxation (12 atoms, 160 k-points, spin-polarised, 7 steps): 3.0 min on 16 vCPUs (AMD EPYC).", "r²SCAN relaxation, 3 runs (spin-polarised): from 34 s (12 atoms, 432 k-points, 6 steps) to 2.2 min (24 atoms, 90 k-points, 13 steps) on 16 vCPUs (AMD EPYC), summing to 3.8 min.", "r²SCAN single point with band energies, 2 runs (12 atoms, 432 k-points, spin-polarised): 22 s (bands at 8 k-points) and 31 s (bands at 168 k-points) on 16 vCPUs (AMD EPYC).", "Together these used 4.4 vCPU-hours."]}}